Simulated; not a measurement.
{"material": "amorphous Sn₇Se₉₃", "nominal_atomic_percent": {"Se": 93.0, "Sn": 7.0}, "how_its_cells_were_made": "A learned potential (a NEP) cooled 6 melts of about 100 atoms (starting temperature 1200 K) at 0.7 K/ps, under 0.3 GPa, and another, PET-MAD, annealed them. VASP, in r²SCAN+rVV10 without spin, then relaxed each glass's atoms and volume at 0 K. The melts were cooled under a load, which was chosen to bring six trial glasses near their measured densities. So fast a quench leaves more disorder than a real glass has, and the composition may really crystallise or unmix.", "cell": "Number 3 of 6. One cell's values scatter about the glass's.", "atoms_in_the_cell": {"Se": 93, "Sn": 7}, "structure": {"method": "A learned potential's quench, last relaxed in r²SCAN+rVV10 by our DFT code.", "cubic_cell_side_angstrom": 14.563, "positions_angstrom": {"Se": [[7.32, 3.88, 13.69], [9.69, 0.08, 9.7], [1.93, 7.97, 13.62], [4.37, 12.19, 8.01], [1.97, 6.78, 8.22], [12.29, 5.21, 8.8], [12.96, 5.33, 3.06], [10.8, 5.35, 1.95], [8.3, 1.96, 11.48], [4.78, 13.29, 3.21], [13.28, 7.46, 3.98], [7.4, 0.66, 3.47], [13.03, 3.01, 7.75], [1.62, 13.17, 5.85], [8.26, 7.12, 12.05], [10.31, 10.29, 10.2], [7.39, 12.29, 12.75], [4.88, 14.33, 7.3], [1.45, 4.15, 13.56], [1.85, 0.47, 13.03], [5.85, 12.42, 1.19], [9.85, 5.36, 6.24], [8.04, 7.91, 3.71], [6.58, 5.49, 0.76], [11.29, 13.88, 0.39], [5.61, 4.56, 7.91], [5.25, 13.01, 12.09], [3.23, 0.22, 5.54], [8.97, 7.63, 14.23], [9.62, 3.64, 10.5], [1.26, 1.54, 2.87], [13.83, 9.69, 12.04], [13.95, 5.94, 10.58], [8.21, 0.57, 0.24], [8.72, 6.7, 7.82], [4.14, 7.59, 2.72], [13.11, 10.28, 7.42], [7.31, 3.06, 7.26], [12.98, 6.54, 6.95], [6.54, 9.51, 9.71], [12.05, 4.78, 13.19], [0.73, 11.22, 10.86], [14.46, 10.87, 1.57], [3.84, 4.84, 4.73], [4.77, 9.03, 1.04], [4.33, 2.65, 2.35], [10.78, 10.95, 14.38], [1.11, 3.3, 9.6], [3.75, 3.68, 6.82], [0.53, 6.82, 0.53], [6.64, 10.34, 1.75], [11.75, 3.28, 11.43], [10.03, 1.35, 5.98], [8.52, 10.68, 6.82], [10.31, 8.44, 3.68], [3.57, 6.54, 9.9], [1.0, 14.22, 9.35], [12.77, 14.08, 3.93], [2.76, 14.34, 0.51], [1.52, 5.08, 4.42], [11.98, 2.64, 5.72], [8.71, 2.07, 2.09], [2.52, 1.42, 9.17], [7.79, 13.55, 8.89], [3.85, 11.29, 12.92], [6.25, 4.72, 11.76], [5.76, 2.05, 4.28], [10.45, 10.86, 3.37], [2.84, 10.24, 11.05], [0.23, 2.15, 13.4], [13.69, 0.79, 2.15], [13.37, 13.89, 13.84], [5.08, 8.45, 6.5], [4.78, 2.89, 11.33], [9.98, 0.74, 13.34], [4.3, 5.03, 0.46], [11.65, 8.49, 7.2], [3.54, 11.36, 3.79], [11.47, 13.53, 8.46], [11.18, 3.58, 0.55], [6.36, 8.51, 11.82], [3.89, 6.47, 13.19], [11.12, 8.57, 14.19], [7.33, 11.85, 5.14], [12.66, 13.62, 11.59], [0.28, 7.78, 9.55], [14.53, 14.18, 7.23], [10.7, 13.67, 6.27], [0.82, 2.87, 4.81], [2.46, 8.5, 4.16], [8.08, 4.12, 5.3], [4.68, 1.2, 0.58], [14.33, 10.33, 5.42]], "Sn": [[5.03, 10.94, 5.84], [0.51, 8.53, 2.44], [11.77, 11.26, 12.05], [12.94, 11.52, 3.54], [8.05, 11.48, 10.39], [2.72, 4.42, 11.29], [7.62, 8.37, 6.2]]}}, "density": {"method": "The volume that VASP's r²SCAN+rVV10 gave after the learned potential's quench.", "known_error": "It was about 4% under the measured density in 32 chalcogenide glasses and films.", "g_per_cm3": 4.39}, "thermal_conductivity": {"method": "Calculated by the harmonic theory of Allen and Feldman, in r²SCAN+rVV10 without spin, by our plane-wave PAW DFT code. That relaxed the cell's atoms again at its volume, to 0.003 eV/Å, and found its force constants by perturbation theory, at 300 eV and Γ. They were interpolated to 4×4×4 wavevectors. The long-ranged forces of the Born charges are left out in this cell, where the filled and empty levels at that k-point, which may be a defect's, lie within 0.5 eV, and the levels there are smeared by 0.05 eV. A mode's diffusivity sums its couplings to the others by the heat flux, and we gave that sum's delta function a Gaussian's standard deviation of 0.33 meV, which is four spacings of the lower half of the modes. The modes have Bose–Einstein statistics, and the structure is frozen at every temperature. Anharmonicity, the long free paths of sound waves, any electrons' heat and a film's interfaces are left out.", "known_error": "It usually reads low, and it failed its check on changes. For about 35 chalcogenide glasses and films at room temperature, it gave a median of about 0.75 of the measured value, and 0.6 to 1.15 for eight in ten. Most bulk selenides read about 0.7, as did Ge₂Sb₂Te₅, the best-measured film, while one laboratory's films and two Te-rich glasses mostly read high. It followed the changes among bulk Ge–Ga–Se glasses, but among like tellurides it did worse than assuming none. Other temperatures are unchecked, and many such glasses soften or crystallise below 600 K.", "at_300_k_w_per_m_k": 0.137, "along_x_y_and_z_at_300_k_w_per_m_k": [0.162, 0.136, 0.113], "by_temperature_w_per_m_k": {"100 K": 0.128, "150 K": 0.133, "200 K": 0.135, "250 K": 0.136, "300 K": 0.137, "400 K": 0.138, "500 K": 0.138, "600 K": 0.138}}, "run_times": ["r²SCAN+rVV10 relaxation, perturbation theory and Allen–Feldman sums in our DFT code (100 atoms): 1,123 s on 16 vCPUs (AMD EPYC)."]}